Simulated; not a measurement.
{"formula": "Na3Mn2PuO6", "space_group": "C2/m", "property": "electric field gradients and quadrupole couplings", "method": {"name": "r²SCAN+U (U = 1.7 eV on Mn and 1 eV on Pu)", "program": "dft", "known_error": "In our tests on 74 crystals, none a known magnet or with a U, 83 quadrupole couplings lay typically 10% from the measured ones, but small ones can be far off, and in four salts with nearly degenerate d orbitals Fe's Mössbauer splittings were mostly 1.6 to 3 times too large."}, "notes": ["The gradients are for atoms at rest. Vzz is the tensor's principal value of largest size. A coupling is the size of eQVzz/h, for the isotope's tabulated quadrupole moment Q (Stone, IAEA, INDC(NDS)-0833, 2021). A site's number counts its element's sites in the structure's order.", "Spin–orbit coupling is left out, which can move the gradients at and beside Pu. In our tests it moved some heavy elements' by next to nothing, and Bi's in Bi₂Se₃ by over half.", "The gradients are those of the magnetic state, whose order, uneven filling of the orbitals or slight distortion can give a site a gradient or an asymmetry that the structure's symmetry forbids. Where it makes a site's atoms differ, the largest is given. An NQR line leaves out the hyperfine field of that order, which would split it.", "The remaining notes are on the crystal's structure and ground state.", "In our tests on oxides, the gap in r²SCAN with a U missed measured ones by 0.5 eV on average, and was about as often too wide as too narrow.", "r²SCAN+U can choose the wrong magnetic order, or give one to a crystal that really has none."], "caution": "The crystal's structure or ground state is in some doubt; see the notes after the results.", "values": {"sites": {"Na1": {"Vzz_1e21_V_per_m2": -0.61, "asymmetry": 0.67, "Vzz_axis": "at 43° to its shortest bond (to O)", "isotope": "23Na", "quadrupole_coupling_size_MHz": 1.54, "highest_NQR_line_MHz": 0.824}, "Na2": {"Vzz_1e21_V_per_m2": -0.58, "asymmetry": 0.3, "Vzz_axis": "at 35° to its shortest bond (to O)", "isotope": "23Na", "quadrupole_coupling_size_MHz": 1.45, "highest_NQR_line_MHz": 0.737}, "Mn": {"Vzz_1e21_V_per_m2": 1.75, "asymmetry": 0.14, "isotope": "55Mn", "quadrupole_coupling_size_MHz": 14.0, "highest_NQR_line_MHz": 4.18}, "Pu": {"Vzz_1e21_V_per_m2": null}, "O1": {"Vzz_1e21_V_per_m2": 1.01, "asymmetry": 0.66, "isotope": "17O", "quadrupole_coupling_size_MHz": 0.626, "highest_NQR_line_MHz": 0.175}, "O2": {"Vzz_1e21_V_per_m2": 0.87, "asymmetry": 0.76, "isotope": "17O", "quadrupole_coupling_size_MHz": 0.541, "highest_NQR_line_MHz": 0.149}}}, "structure": {"cell": {"a": 5.589, "b": 9.693, "c": 5.764, "beta": 108.66}, "sites": [["Na", "2a", 0, 0, 0], ["Na", "4g", 0, 0.3247, 0], ["Mn", "4h", 0, 0.1665, 0.5], ["Pu", "2d", 0, 0.5, 0.5], ["O", "4i", 0.2496, 0, 0.7155], ["O", "8j", 0.2335, 0.3384, 0.7161]], "relaxed_in": "r²SCAN+U (U = 1.7 eV on Mn and 1 eV on Pu)", "starting_structure": "a calculated one from the Alexandria database"}, "ground_state": {"method": "r²SCAN+U", "program": "dft", "energy_above_hull_meV_per_atom": 52, "magnetic_order": "antiferromagnetic", "kind_of_order_is_decided_in_this_method": false}, "notes_on_the_results": {"notes": ["In 10²¹ V/m², Vzz comes out as +22.2 (asymmetry 0.01) at Pu. That isn't given as a value, since the f shell may be partly filled, and this calculation can't be relied on for which of its orbitals are filled.", "The remaining notes are on the crystal's structure and ground state.", "The ground state's moments on plutonium are the spins alone, without the orbital moments that spin–orbit coupling brings. The real moments on plutonium, and their order, may be quite different, or they may vanish.", "The magnetic order is undecided, since the lowest states are too close to rank with confidence.", "The electrons with a U may settle in several states, and this is the lowest that a search found in this cell."]}, "run_times": {"this_property": ["r²SCAN+U single point with electric field gradients (24 atoms, 147 k-points, spin-polarised): 60 s on 16 vCPUs (Intel Xeon)."]}}